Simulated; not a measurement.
{"formula": "SmScO3", "space_group": "Pnma", "property": "relaxed structure and ground state", "method": {"name": "RPBE", "program": "our DFT code", "in_general": "The crystal is relaxed with density functional theory in our DFT code, a plane-wave PAW code, using RPBE, a GGA functional, with spin. DFT starts from a learned potential's guess (PET-MAD or PET-OMat) where that lies near the starting structure, and from the starting structure too where the guess goes far. A few collinear magnetic orders are tried wherever a moment survives, and the relaxation keeps the starting symmetry unless such an order lowers it. All this is at 0 K, for perfectly ordered crystals, without zero-point energy, spin–orbit coupling, a Hubbard U or long-range dispersion forces.", "caveats": ["Holding 4f in the core can leave false steps in formation energy against La and Lu, which keep it in the valence. We haven't measured them in RPBE. A frozen 4f shell overstates the lanthanides' contraction. In our r²SCAN tests against measured cells, insulators' volumes were typically 2% too large with Pr or Nd and 1 to 2% too small with Dy to Tm, against 0.5% too large with Y, La or Lu.", "Our PAW files hold the 4f electrons of Sm in the core, as those of a trivalent ion, so its 4f moments and levels are left out unless a method treats that shell by name."]}, "notes": ["Sm is calculated as trivalent, with its 4f electrons held in the core, so their moment and levels are left out. Its PAW file is pslibrary's, regenerated by Quantum ESPRESSO 7.5's atomic code with an added f projector that was set by agreement with VASP.", "Holding 4f in the core can leave false steps in formation energy against La and Lu, which keep it in the valence. We haven't measured them in RPBE. A frozen 4f shell overstates the lanthanides' contraction. In our r²SCAN tests against measured cells, insulators' volumes were typically 2% too large with Pr or Nd and 1 to 2% too small with Dy to Tm, against 0.5% too large with Y, La or Lu."], "values": {"volume_Å3_per_atom": 13.28, "density_g_per_cm3": 6.09, "formation_energy_eV_per_atom": -3.301, "band_gap_eV": 4.41, "least_direct_gap_eV": 4.41, "magnetic_order_without_4f_moments": "none"}, "structure": {"cell": {"a": 5.844, "b": 8.129, "c": 5.59}, "sites": [["Sm", "4c", 0.058, 0.25, 0.4815], ["Sc", "4a", 0, 0, 0], ["O", "4c", 0.4517, 0.25, 0.6192], ["O", "8d", 0.1981, 0.5631, 0.697]], "relaxed_in": "RPBE", "starting_structure": "a measured one from the Crystallography Open Database", "before_relaxation": {"space_group": "Pnma", "cell": {"a": 5.762, "b": 7.967, "c": 5.534}, "sites": [["Sm", "4c", 0.0569, 0.25, 0.4854], ["Sc", "4a", 0, 0, 0], ["O", "4c", 0.4512, 0.25, 0.6118], ["O", "8d", 0.1944, 0.5606, 0.6986]]}}, "measured": ["Measured at an unlisted temperature: a = 5.762 Å, b = 7.967 Å and c = 5.534 Å (Liferovich and Mitchell, Journal of Solid State Chemistry 177, 2188, 2004; COD 1532830). The relaxed volume is 4.5% larger. In the measured cell, the relaxed fractional coordinates put every atom within 0.05 Å of its measured place."], "notes_on_the_results": {"notes": ["Relaxed SmScO₃: space group Pnma, 20 atoms in the primitive cell, 13.28 Å³ per atom, 6.09 g/cm³", "Neighbours: Sm has 8 O at 2.32 to 2.93 Å [1 more O at 3.41 Å]. Sc has 6 O (2 at 2.11, 2 at 2.14 and 2 at 2.16 Å) [ScO₆ octahedron, angles 87 to 93°]. O1 has 2 Sc at 2.16 Å and 2 Sm at 2.32 and 2.43 Å. O2 has 2 Sc at 2.11 and 2.14 Å and 3 Sm (1 at 2.35, 1 at 2.62 and 1 at 2.93 Å). The shortest Sm–Sc distance is 3.29 Å and Sm–Sm 3.90 Å.", "Formation energy: −3.301 eV per atom, from rhombohedral Sm (space group R-3m), hcp Sc (space group P6_3/mmc, ferromagnetic in RPBE, unlike the real metal) and O₂ molecules.", "Magnetism: no moments survive from a start with parallel spins. Sm's 4f moment is left out, since its 4f electrons are held in the core.", "Band gap (RPBE): 4.41 eV, direct, at Γ."]}, "run_times": {"this_calculation": ["Our DFT code, RPBE single point, 2 runs (20 atoms): 10 s (36 k-points, spin-polarised) and 11 s (150 k-points) on 4 vCPUs (AMD EPYC).", "Our DFT code, RPBE relaxation (20 atoms, 36 k-points, 7 steps): 30 s on 4 vCPUs (AMD EPYC).", "Our DFT code, RPBE single point with band energies (20 atoms, 36 k-points, bands at 72 k-points): 5 s on 16 vCPUs (AMD EPYC).", "Our DFT code, RPBE single point with band energies (20 atoms, 36 k-points, bands at 4 k-points): 7 s on 4 vCPUs (AMD EPYC).", "Together these used 5.2 vCPU-minutes."]}}